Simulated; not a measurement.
{"formula": "C7H5NSSe", "space_group": "P2_1/c", "property": "spin–orbit splittings at the band edges", "method": {"name": "r²SCAN with spin–orbit coupling", "program": "dft", "known_error": "In our tests on 11 semiconductors with no atom heavier than tellurium, r²SCAN's split-off energies were typically 5% under the measured ones (in Carrier and Wei, arXiv:cond-mat/0403409), while its gaps are usually too narrow, and its spin splittings have had only one test against measurement (Sakano et al., arXiv:1205.3005)."}, "notes": ["The bands, and so the gap, were made self-consistent with spin–orbit coupling, with no atom moved.", "The crystal has an inversion, which with time reversal keeps every level twofold, so no band's spins are split.", "Coordinates of k are in the reciprocal axes of the conventional cell.", "The remaining notes are on the crystal's structure and ground state.", "In a crystal of molecules, the gap in r²SCAN+rVV10 was typically 35 to 45% narrower than by G₀W₀ in our tests."], "values": {"r²SCAN_gap_without_the_coupling_eV": 2.64, "r²SCAN_gap_with_the_coupling_eV": 2.63, "valence_top_at": "near k = (0, 0.42, 0)", "conduction_bottom_at": "near k = (0.48, 0.48, −0.08)", "valence_spin_splitting_meV": 0, "valence_spin_splitting_coefficient_α_eV_Å": 0, "conduction_spin_splitting_meV": 0, "conduction_spin_splitting_coefficient_α_eV_Å": 0}, "structure": {"cell": {"a": 8.046, "b": 6.012, "c": 15.555, "beta": 108.55}, "sites": [["C", "4e", 0.0042, 0.1464, 0.1248], ["C", "4e", 0.0542, 0.6892, 0.8282], ["C", "4e", 0.0956, 0.0411, 0.9092], ["C", "4e", 0.2148, 0.7098, 0.813], ["C", "4e", 0.2573, 0.0599, 0.8953], ["C", "4e", 0.3155, 0.6032, 0.3469], ["C", "4e", 0.479, 0.7186, 0.6021], ["H", "4e", 0.0264, 0.0438, 0.6968], ["H", "4e", 0.0477, 0.1699, 0.9441], ["H", "4e", 0.1307, 0.1652, 0.1147], ["H", "4e", 0.2597, 0.5846, 0.7755], ["H", "4e", 0.3585, 0.1402, 0.4637], ["N", "4e", 0.376, 0.2324, 0.9228], ["Se", "4e", 0.3012, 0.58, 0.0797], ["S", "4e", 0.4828, 0.0246, 0.1624]], "relaxed_in": "r²SCAN+rVV10", "starting_structure": "a measured one from the Crystallography Open Database"}, "ground_state": {"method": "r²SCAN+rVV10", "program": "dft", "energy_above_hull_meV_per_atom": 203, "magnetic_order": "none"}, "notes_on_the_results": {"notes": ["Without the coupling, neither edge is a threefold level that lies clear of the other bands, so no split-off energy is given."]}, "run_times": {"this_property": ["r²SCAN single point, 2 runs (60 atoms): 8 s (12 k-points) and 54 s (60 k-points) on 16 vCPUs.", "r²SCAN single point with band energies, 3 runs (60 atoms, 12 k-points): from 20 s (bands at 44 k-points) to 42 s (bands at 28 k-points) on 16 vCPUs, summing to 85 s.", "r²SCAN+SOC single point with band energies (60 atoms, 12 k-points, with a search for the band edges over many further k-points): 24 s on 16 vCPUs (Intel Xeon).", "Together these used 46 vCPU-minutes."]}}